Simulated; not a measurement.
{"material": "amorphous Ga₇₈Zn₂₂ oxide", "family": "amorphous oxide semiconductors", "design": {"base": "Ga", "second": "Zn", "second_percent": 22, "third": null, "third_percent": 0, "fourth": null, "fourth_percent": 0}, "nominal_atomic_percent": {"Ga": 32.64, "O": 58.16, "Zn": 9.21}, "method": "One cell of this glass, which learned potentials quenched from the melt and DFT then relaxed. One cell's values scatter about the glass's. Springs kept the hot anions from pairing. So fast a quench leaves more disorder than a real glass has, and the composition may really crystallise or unmix. VASP then calculated the cells in r²SCAN+rVV10 at one k-point, without spin. A cell counts as relaxed if no force is over 0.15 eV/Å. A learned potential proposes how the ions follow a strain or a field, and directions in which it slides are pinned. That can leave one cell's modulus a fifth too high. The moduli are Voigt's averages, an upper bound. Neighbours are counted within 1.32 times the cation's usual distance to its three nearest anions, and their means are over the cations. The mean bond length averages each kind of bond's median. The formation energy is from the elements' crystals and molecules, whose runs had their own cutoff and k-meshes, with no correction. The electrons' responses are plain r²SCAN's. The spectrum is of independent electrons on a finer mesh, with the empty bands raised by HSE06's shift. Tauc's line is fitted where α is 30,000 to 200,000 per cm, and no gap is given where it ends well below the cells' lowest transitions. The index is at 633 nm, from ε∞ in a finite field, with that spectrum's dispersion.", "check_against_measurements": {"summary": "Against measurements on dense films and bulk glasses of oxides and oxynitrides, this method's mean error, and its root-mean-square error in a change, were: density 1% low and 5% (45 cases); Young's modulus 18% low and 21% (29 cases); index 1% high and 3% (34 cases); dielectric constant κ 3% low and 37% (76 cases); Tauc gap 13% low and 23% (31 cases, and 1 with no value). Over amorphous materials of all sorts, they were 1% high and 2% for 50 bond lengths, and 1% high and 13% for 53 coordination numbers. No formation energy or thermal conductivity was compared.", "properties": {"density": {"bar": "met", "least_change_taken_as_resolved": "12%"}, "Young's modulus": {"bar": "missed, with an error in a change of 21% (23% among films), against a bar of 11% and 64% for predicting no change", "least_change_taken_as_resolved": "26%"}, "refractive index": {"bar": "missed, with an error in a change of 4.1% among films, against a bar of 3.5% and 19% for predicting no change", "least_change_taken_as_resolved": "7%"}, "dielectric constant κ": {"bar": "missed, with an error in a change of 37% (45% among films), against a bar of 15% and 90% for predicting no change", "least_change_taken_as_resolved": "57%"}, "mean bond length": {"bar": "missed, with an error in a change of 2.7% among films, against a bar of 2% and 22% for predicting no change", "least_change_taken_as_resolved": "4%"}, "mean coordination number": {"bar": "missed, with an error in a change of 13% (15% among films), against a bar of 10% and 69% for predicting no change", "least_change_taken_as_resolved": "17%"}}}, "atoms_in_the_cell": {"Ga": 32, "O": 57, "Zn": 9}, "density_g_per_cm3": 5.071, "youngs_modulus_gpa": 95.192, "mean_coordination": 4.317, "mean_bond_length_angstrom": 1.898, "formation_energy_ev_per_atom": -1.901, "static_dielectric_constant": 10.797, "refractive_index": 1.881, "bulk_modulus_gpa": 87.515, "shear_modulus_gpa": 36.093, "electronic_dielectric_constant": 3.422, "hse06_gap_between_levels_at_gamma_ev": 3.201, "failures": [], "structure_from_the_learned_potential": {"cubic_cell_side_angstrom": 10.727, "positions_angstrom": {"Ga": [[6.596, 4.039, 6.897], [9.962, 0.399, 5.086], [7.648, 8.121, 10.631], [3.136, 0.085, 8.572], [6.935, 10.167, 5.015], [7.681, 2.601, 1.092], [10.451, 0.936, 1.859], [0.928, 4.909, 7.752], [0.154, 6.586, 10.391], [9.742, 3.589, 9.911], [5.38, 7.426, 4.237], [3.539, 6.398, 0.819], [6.939, 3.989, 3.644], [5.979, 9.429, 2.171], [8.952, 9.281, 2.595], [9.72, 8.352, 8.438], [8.913, 6.209, 2.478], [3.773, 4.739, 3.607], [2.567, 7.847, 3.633], [4.319, 3.342, 1.019], [1.115, 4.664, 1.534], [4.674, 8.81, 6.61], [1.767, 2.012, 10.657], [0.965, 5.25, 4.729], [10.71, 0.988, 8.142], [5.812, 0.498, 10.434], [3.919, 5.701, 6.479], [8.817, 5.697, 6.051], [10.241, 7.875, 5.071], [6.634, 7.008, 8.239], [5.311, 1.229, 6.566], [2.595, 7.674, 8.753]], "O": [[3.654, 1.42, 7.38], [0.812, 7.861, 9.119], [7.648, 8.544, 8.475], [5.005, 5.744, 4.827], [3.382, 2.767, 10.236], [9.158, 6.53, 4.319], [5.563, 0.687, 4.82], [9.771, 2.442, 8.538], [7.419, 5.19, 2.349], [0.491, 0.76, 6.386], [10.35, 5.911, 1.391], [4.676, 0.026, 2.187], [6.685, 9.646, 0.483], [1.556, 1.156, 1.567], [2.441, 6.135, 7.646], [7.287, 0.774, 9.457], [8.378, 0.037, 5.965], [10.022, 9.412, 4.141], [1.521, 0.786, 9.245], [8.07, 3.979, 10.66], [9.645, 7.526, 6.747], [9.862, 10.029, 1.234], [2.699, 1.576, 4.44], [10.413, 1.392, 3.627], [4.816, 4.353, 7.364], [5.674, 10.242, 7.21], [2.698, 4.753, 5.163], [9.244, 1.724, 0.682], [9.335, 7.637, 10.123], [6.402, 8.434, 5.377], [3.495, 7.877, 10.432], [4.805, 5.067, 0.642], [0.534, 3.345, 0.305], [4.963, 7.145, 7.412], [9.692, 10.224, 8.627], [3.794, 8.302, 4.97], [5.151, 3.537, 3.215], [3.104, 9.173, 7.73], [5.825, 2.129, 0.75], [5.325, 7.792, 2.471], [10.582, 4.999, 6.191], [0.537, 4.232, 3.289], [7.57, 5.571, 7.485], [6.5, 6.802, 10.084], [2.822, 3.713, 2.149], [3.109, 6.323, 2.695], [2.367, 9.232, 2.485], [8.196, 7.803, 1.834], [6.625, 2.283, 7.143], [1.118, 7.129, 4.552], [4.088, 10.685, 10.142], [7.589, 4.372, 5.301], [1.864, 5.813, 0.248], [10.479, 5.191, 9.14], [7.392, 10.092, 3.198], [7.49, 2.377, 2.908], [1.816, 3.337, 7.586]], "Zn": [[3.594, 3.27, 8.386], [5.647, 1.552, 3.082], [2.994, 0.133, 3.306], [1.465, 2.49, 3.327], [3.331, 9.517, 0.818], [6.727, 5.292, 0.467], [8.889, 0.112, 10.346], [2.06, 2.015, 6.177], [7.621, 10.493, 7.836]]}}, "structure_relaxed_by_dft": {"cubic_cell_side_angstrom": 10.691, "positions_angstrom": {"Ga": [[6.602, 4.003, 6.901], [9.93, 0.422, 5.061], [7.611, 8.109, 10.579], [3.113, 0.082, 8.526], [6.91, 10.109, 5.0], [7.671, 2.602, 1.107], [10.441, 0.927, 1.833], [0.919, 4.88, 7.75], [0.171, 6.589, 10.367], [9.71, 3.583, 9.883], [5.37, 7.369, 4.2], [3.559, 6.405, 0.828], [6.913, 3.965, 3.653], [5.944, 9.375, 2.149], [8.916, 9.251, 2.572], [9.696, 8.334, 8.42], [8.881, 6.188, 2.474], [3.747, 4.693, 3.602], [2.544, 7.823, 3.612], [4.325, 3.321, 1.052], [1.132, 4.664, 1.532], [4.647, 8.772, 6.573], [1.786, 2.003, 10.618], [0.95, 5.237, 4.731], [10.678, 1.014, 8.1], [5.786, 0.506, 10.396], [3.905, 5.658, 6.46], [8.788, 5.69, 6.055], [10.198, 7.866, 5.059], [6.598, 6.992, 8.214], [5.285, 1.215, 6.526], [2.606, 7.639, 8.718]], "O": [[3.64, 1.424, 7.352], [0.82, 7.861, 9.081], [7.617, 8.529, 8.457], [4.994, 5.687, 4.804], [3.408, 2.751, 10.217], [9.12, 6.517, 4.312], [5.519, 0.65, 4.787], [9.716, 2.463, 8.479], [7.383, 5.165, 2.353], [0.51, 0.767, 6.348], [10.331, 5.913, 1.401], [4.637, 0.01, 2.16], [6.656, 9.631, 0.469], [1.589, 1.128, 1.563], [2.43, 6.095, 7.626], [7.261, 0.812, 9.418], [8.351, 0.042, 5.94], [9.995, 9.399, 4.113], [1.503, 0.77, 9.221], [8.042, 3.984, 10.63], [9.596, 7.496, 6.732], [9.826, 9.99, 1.2], [2.709, 1.596, 4.416], [10.378, 1.412, 3.597], [4.815, 4.318, 7.35], [5.664, 10.191, 7.174], [2.681, 4.7, 5.168], [9.24, 1.745, 0.665], [9.309, 7.627, 10.109], [6.405, 8.361, 5.345], [3.506, 7.876, 10.39], [4.796, 5.048, 0.665], [0.553, 3.338, 0.303], [4.922, 7.11, 7.392], [9.655, 10.21, 8.579], [3.793, 8.257, 4.938], [5.129, 3.493, 3.191], [3.075, 9.14, 7.672], [5.822, 2.114, 0.775], [5.261, 7.735, 2.425], [10.536, 4.956, 6.189], [0.509, 4.233, 3.283], [7.552, 5.546, 7.501], [6.442, 6.793, 10.057], [2.796, 3.687, 2.151], [3.067, 6.279, 2.697], [2.319, 9.204, 2.466], [8.132, 7.774, 1.83], [6.63, 2.237, 7.112], [1.121, 7.113, 4.575], [4.062, 10.659, 10.094], [7.581, 4.349, 5.304], [1.883, 5.809, 0.231], [10.428, 5.196, 9.123], [7.353, 10.066, 3.173], [7.496, 2.353, 2.925], [1.798, 3.298, 7.61]], "Zn": [[3.593, 3.263, 8.38], [5.658, 1.511, 3.059], [2.949, 0.16, 3.253], [1.435, 2.502, 3.343], [3.301, 9.513, 0.809], [6.704, 5.287, 0.467], [8.859, 0.13, 10.298], [2.071, 2.04, 6.147], [7.607, 10.491, 7.806]]}}, "run_times": ["melt and quench on the learned potential PET-MAD-S 1.6 (with VASP's single points, to correct its pressure), 6 runs (98 atoms): 2,209 to 4,797 s each on 16 vCPUs (AMD EPYC, Intel Xeon).", "r²SCAN+rVV10 relaxation in VASP, 6 runs (98 atoms): 593 to 2,502 s each on 16 vCPUs (AMD EPYC, Intel Xeon).", "r²SCAN response to a field in VASP, 4 runs (98 atoms): 1,308 to 2,174 s each on 16 vCPUs (Intel Xeon).", "r²SCAN response to a field in VASP (again, by damped steps, as the Born charges had missed their sum rule) (98 atoms): 4,271 s on 16 vCPUs (AMD EPYC).", "r²SCAN+rVV10 force constants in VASP, 4 runs (98 atoms): 1,142 to 1,398 s each on 16 vCPUs (AMD EPYC, Intel Xeon).", "r²SCAN+rVV10 elastic constants in VASP, 6 runs (98 atoms): 1,783 to 3,268 s each on 16 vCPUs (AMD EPYC, Intel Xeon).", "HSE06 levels in VASP, 4 runs (98 atoms): 398 to 464 s each on 16 vCPUs (AMD EPYC, Intel Xeon).", "r²SCAN optical spectrum in VASP, 4 runs (98 atoms): 1,071 to 2,852 s each on 16 vCPUs (AMD EPYC, Intel Xeon)."]}